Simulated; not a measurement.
{"formula": "Zn2(AsO4)(OH)", "space_group": "P-1", "property": "quasiparticle band gap", "method": {"name": "G₀W₀ from r²SCAN with the DFT code's correction for the incomplete basis and the self-energy's off-diagonal terms, without phonons or spin–orbit coupling, but for the values that name the coupling", "program": "The DFT code, with the basis correction and the off-diagonal terms from", "known_error": "In our tests on 8 compounds of Zn, G₀W₀ from r²SCAN with the basis correction and the self-energy's diagonal alone missed 4 measured band gaps by 0.3 eV on average (by 11% in the median) and by 0.6 at worst, and was too wide in 3 and too narrow in 1. It lay from 0.13 eV below to 1.20 eV above the 4 measured optical gaps, which excitons can lower, and differed from them by 18% in the median. Spin–orbit coupling was included in those tests. This record also has the off-diagonal terms, which usually narrow the gaps of Zn's oxides. With them and with spin–orbit coupling, in 3 compounds of Zn, G₀W₀ from r²SCAN missed 3 measured band gaps by 0.2 eV on average (by 9% in the median) and by 0.3 at worst, and was too wide in 2 and too narrow in 1."}, "notes": ["For the gap with spin–orbit coupling, each band edge is moved as the coupling moves it in r²SCAN.", "Excitons absorb light below this gap: by some tens of meV in a covalent semiconductor, by up to several tenths of an eV in an oxide, and by 1 to 4 eV where molecular ions or separate groups, such as NO₂⁻ or VO₄³⁻, hold them.", "Coordinates of k are in the reciprocal axes of the conventional cell."], "caution": "Some of these results are doubtful; see the notes after them.", "values": {"band_gap_eV": 5.61, "gap_type": "indirect", "valence_top_at": "zone-boundary point k = (0.5, 0, 0.5)", "conduction_bottom_at": "Γ", "least_direct_gap_eV": 5.67, "least_direct_gap_at": "Γ", "numerical_error_eV": 0.25, "quasiparticle_weight_at_valence_top": 0.78, "quasiparticle_weight_at_conduction_bottom": 0.85, "gap_between_the_same_states_in_r²SCAN_eV": 3.17, "gap_between_the_same_states_with_bare_exchange_eV": null, "band_gap_with_spin_orbit_eV": 5.61, "least_direct_gap_with_spin_orbit_eV": 5.67}, "structure": {"cell": {"a": 5.623, "b": 5.815, "c": 6.728, "alpha": 76.57, "beta": 75.97, "gamma": 87.93}, "sites": [["Zn", "2i", 0.0217, 0.2339, 0.3127], ["Zn", "2i", 0.3929, 0.7499, 0.9996], ["H", "2i", 0.4261, 0.4046, 0.3121], ["As", "2i", 0.1687, 0.2539, 0.7748], ["O", "2i", 0.045, 0.7523, 0.996], ["O", "2i", 0.0553, 0.1115, 0.6242], ["O", "2i", 0.2384, 0.5349, 0.6414], ["O", "2i", 0.3526, 0.3906, 0.1983], ["O", "2i", 0.4231, 0.1171, 0.8332]], "relaxed_in": "r²SCAN", "starting_structure": "a measured one from the Crystallography Open Database"}, "ground_state": {"method": "r²SCAN", "program": "dft", "energy_above_hull_meV_per_atom": 0, "band_gap_eV": 3.15, "magnetic_order": "none"}, "notes_on_the_results": {"notes": ["In r²SCAN the valence-band top is at a point near k = (−0.28, 0.07, 0.39), where G₀W₀'s band is too near its own top to tell which is higher.", "On 36 k-points, with the screening and the empty bands cut off at 100 eV, G₀W₀'s gap is an unconverged 5.22 eV between the two states that form the edges with the basis correction, but before the bands mix. Extrapolating the mesh, from 16 and 36 points, changes that by −0.02 eV. The DFT code's own correction for the incomplete basis, taken from two further runs on that finer mesh, one without it and one with it and with the program's own choice of bands and screening cutoff, changes it by +0.53 eV. The self-energy's off-diagonal terms, which let the bands mix, are from one more run on that mesh, and change the gap by −0.13 eV. An edge lies between the mesh's points, where the correction is interpolated. The numerical error is about ±0.25 eV, mostly from the basis. The basis's share of that error isn't measured for this crystal, but is taken as 40% of the correction, and at least 0.25 eV. That of the mixing isn't estimated, and is left out.", "An edge lies at a k-point that only the coarser mesh has, so the gap with bare exchange isn't given.", "Where r²SCAN mixes Zn's filled 3d levels into the valence top, the off-diagonal terms can undo part of that and raise the top, though no second code has checked by how much.", "The weights Z, the gaps between the same states and any remark on the bands' order are for the states before they mix.", "The compact d levels of Zn converge very slowly with the basis in GW, so where they form a band edge, the gap rests on the DFT code's correction for that basis, and may be off by a few tenths of an eV. Its accuracy isn't established for Zn, where the error may be larger.", "Spin–orbit coupling changes r²SCAN's gap by under 0.02 eV.", "The quasiparticle equation is linearised, but for the off-diagonal terms' effect, which is the difference between its roots with and without them. The weights Z are from the runs without the basis correction.", "The DFT code gives the quasiparticle levels and their correction for the basis, and our own scripts extrapolate them in k-points and interpolate them onto a denser mesh of k-points."]}, "run_times": {"this_property": ["G₀W₀@r²SCAN quasiparticle energies with their ground state, 2 runs (18 atoms, 541 bands, 100 eV screening cutoff): 17 s (16 k-points) and 32 s (36 k-points) on 16 vCPUs (Intel Xeon).", "r²SCAN single point with band energies, 2 runs (18 atoms, 48 k-points): 11 s (bands at 2 k-points) and 17 s (bands at 21 k-points) on 4 vCPUs (Intel Xeon).", "G₀W₀@r²SCAN quasiparticle energies without the basis correction, with their ground state (18 atoms, 36 k-points, 541 bands, 100 eV screening cutoff): 5.5 min on 4 vCPUs (Intel Xeon).", "G₀W₀@r²SCAN quasiparticle energies with the basis correction, with their ground state (18 atoms, 36 k-points, 356 bands, 100 eV screening cutoff): 5.9 min on 4 vCPUs (Intel Xeon).", "G₀W₀@r²SCAN quasiparticle energies with the basis correction and off-diagonal terms, with their ground state (18 atoms, 36 k-points, 356 bands, 100 eV screening cutoff): 2.2 min on 4 vCPUs (Intel Xeon).", "r²SCAN+SOC single point with band energies (18 atoms, 48 k-points, with a search for the band edges over many further k-points): 20 s on 16 vCPUs (Intel Xeon).", "Together these used 74 vCPU-minutes."]}}